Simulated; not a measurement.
{"formula": "SnP2O6", "space_group": "Pbca", "property": "electric field gradients and quadrupole couplings", "method": {"name": "r²SCAN+rVV10", "program": "dft", "known_error": "In our tests on 74 crystals, 83 quadrupole couplings of various elements lay typically 10% from the measured ones, and within 25% four times in five, though small ones can be far off."}, "notes": ["The gradients are for atoms at rest. Vzz is the tensor's principal value of largest size. A coupling is the size of eQVzz/h, for the isotope's tabulated quadrupole moment Q (Stone, IAEA, INDC(NDS)-0833, 2021). A site's number counts its element's sites in the structure's order.", "Spin–orbit coupling is left out, which can move the gradients at and beside Sn. In our tests it moved some heavy elements' by next to nothing, and Bi's in Bi₂Se₃ by over half.", "The remaining notes are on the crystal's structure and ground state.", "The gap in r²SCAN+rVV10 is typically 20 to 30% too narrow, by our tests."], "structure": {"cell": {"a": 7.329, "b": 9.11, "c": 16.162}, "sites": [["Sn", "8c", 0.0448, 0.0045, 0.1878], ["P", "8c", 0.115, 0.7024, 0.0793], ["P", "8c", 0.2306, 0.7434, 0.9103], ["O", "8c", 0.0711, 0.6551, 0.4007], ["O", "8c", 0.0951, 0.1576, 0.4323], ["O", "8c", 0.1309, 0.6337, 0.5866], ["O", "8c", 0.1918, 0.6118, 0.1474], ["O", "8c", 0.2005, 0.6512, 0.9937], ["O", "8c", 0.2246, 0.1396, 0.8424]], "relaxed_in": "r²SCAN+rVV10", "starting_structure": "a calculated one from the Materials Project"}, "values": {"sites": {"Sn": {"Vzz_1e21_V_per_m2": -19.0, "asymmetry": 0.17}, "P1": {"Vzz_1e21_V_per_m2": -6.16, "asymmetry": 0.55}, "P2": {"Vzz_1e21_V_per_m2": -6.79, "asymmetry": 0.61}, "O1": {"Vzz_1e21_V_per_m2": 9.93, "asymmetry": 0.25, "Vzz_axis": "towards a neighbouring P", "isotope": "17O", "quadrupole_coupling_size_MHz": 6.14, "highest_NQR_line_MHz": 1.82}, "O2": {"Vzz_1e21_V_per_m2": 13.2, "asymmetry": 0.41, "Vzz_axis": "at 27° to its shortest bond (to P)", "isotope": "17O", "quadrupole_coupling_size_MHz": 8.17, "highest_NQR_line_MHz": 2.38}, "O3": {"Vzz_1e21_V_per_m2": 9.11, "asymmetry": 0.45, "Vzz_axis": "at 14° to its shortest bond (to P)", "isotope": "17O", "quadrupole_coupling_size_MHz": 5.64, "highest_NQR_line_MHz": 1.63}, "O4": {"Vzz_1e21_V_per_m2": 9.25, "asymmetry": 0.24, "Vzz_axis": "towards a neighbouring P", "isotope": "17O", "quadrupole_coupling_size_MHz": 5.72, "highest_NQR_line_MHz": 1.7}, "O5": {"Vzz_1e21_V_per_m2": 13.5, "asymmetry": 0.39, "Vzz_axis": "at 25° to its shortest bond (to P)", "isotope": "17O", "quadrupole_coupling_size_MHz": 8.35, "highest_NQR_line_MHz": 2.44}, "O6": {"Vzz_1e21_V_per_m2": 8.51, "asymmetry": 0.08, "Vzz_axis": "towards a neighbouring P", "isotope": "17O", "quadrupole_coupling_size_MHz": 5.27, "highest_NQR_line_MHz": 1.58}}}, "ground_state": {"method": "r²SCAN+rVV10", "program": "dft", "energy_above_hull_meV_per_atom": 23, "magnetic_order": "none"}, "notes_on_the_results": {"notes": ["By Löwdin's projections, O1's p orbital along the axis of Vzz holds 1.52 electrons, and the two across it 1.78 each on average; O2's p orbital along the axis of Vzz holds 1.47 electrons, and the two across it 1.80 each on average; O5's p orbital along the axis of Vzz holds 1.47 electrons, and the two across it 1.80 each on average. These counts move charge from anions to cations, so they compare only between sites with like neighbours, and to about 0.03 electron. In our tests such counts followed large changes of a gradient, but not always those of about 10%."]}, "run_times": {"this_property": ["r²SCAN+rVV10 single point with electric field gradients (72 atoms, 40 k-points): 62 s on 16 vCPUs (Intel Xeon).", "r²SCAN+rVV10 single point (72 atoms, 40 k-points): 70 s on 16 vCPUs (AMD EPYC).", "Together these used 35 vCPU-minutes."]}}